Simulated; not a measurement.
{"what": "Decomposition of NbF3 in the gas", "formula": "NbF3", "about": "The first step by which one uncharged molecule falls into two, in the gas, which competes with atomic layer deposition. Routes of several steps, chains of radicals, reactions between molecules and those on surfaces weren't searched, and any of them can be far faster. The molecule is a precursor, a co-reactant or a possible by-product of a cycle that deposits a conductor, and may never have been made. Formulas show which atoms are joined, and no multiple bonds.", "method": {"program": "The DFT code, in Gaussian basis sets, with all electrons and scalar relativity (X2C), but for the values that are marked as in plane waves.", "search": "The learned potential OrbMol-v2 searched each species' shapes, conformers and spins. It also ranked the breaking of every bond outside a ring, and the usual eliminations, in which an atom or group moves through a ring of up to six to another that then leaves. It sought the saddles of up to six with low products. DFT followed the loss of each ligand from a metal, and what the potential found likeliest of the rest. Retro-ene steps, those that break two bonds of a ring, and most within one alkyl group weren't searched.", "structures": "The lowest few forms of each low spin, and the saddles, were relaxed in PBE0-D3(BJ), which also gave the harmonic vibrations. That used x2c-TZVPPall on C and H, and the energies' basis on other atoms.", "energies": "Single points on those structures, each with a search for lower electronic states, in x2c-TZVPPall (quadruple zeta from K on) with added diffuse functions, and with no counterpoise correction. Open shells are unrestricted, and so is a singlet where that lowers it. Each species has the spin that is lowest in ωB97M-V, which is the main method, and a saddle has the molecule's. ωB97M(2) is a double hybrid, which can fail badly for a partly filled d shell.", "CCSD(T)": "On restricted Hartree–Fock orbitals, in x2c-TZVPPall, plus MP2's change on going to x2c-QZVPPall with added diffuse functions. Hf to Hg instead have cc-pwCVTZ-PP and cc-pwCVQZ-PP, with core potentials. The valence is correlated, with any shells just under it. It isn't extrapolated to a complete basis.", "plane_waves": "Four functionals that are used on metals' surfaces are shown for comparison, and enter no rate. They are PAW single points on the same structures and spins, with 10 Å or more between periodic images, and cutoffs centred on 510 or 570 eV. RPBE has no dispersion, and optB88-vdW is close kin to rev-vdW-DF2, so their agreement shows little.", "thermal_terms": "An ideal gas of rigid rotors with unscaled harmonic vibrations, in one conformer. The entropy of modes under about 100 cm⁻¹ is damped by Grimme's formula. All the methods share these terms, and the spin–orbit shift.", "charges_and_bond_orders": "Intrinsic charges come from the DFT code's own form of intrinsic atomic orbitals, and bond orders are Wiberg–Mayer indices in similar orbitals.", "rates": "A channel with a saddle has transition-state theory's rate, with no tunnelling. One without is a rough ceiling, as no path was calculated: the equilibrium constant, times the rate at which its products would rejoin at every collision of hard spheres 5 Å across. That ceiling and kT/h cap every channel. A barrier to rejoining, a change of spin or the need to line up can make the real rate lower by powers of ten. Each is then slowed to 100 Pa of N2 by Lindemann and Hinshelwood's formula, with strong collisions and harmonic states. They're forward rates alone, and an error of 10 kJ/mol changes one 8-fold at 300 °C. The shared entropies' error can be tenfold too, and isn't in the spread."}, "check_against_measurements": "On 30 measured transition metals' bond enthalpies (nearly all to F, Cl or methyl, and none of them to Zr or Hf), ωB97M-V is off by a mean of 18 kJ/mol (4.8%), and passes the marks that were set beforehand. Those had too few cases like this molecule's fastest channel to check it. Against 5 measured rates of silanes' and aluminium alkyls' eliminations at high pressure, the rates were off by a mean factor of 18.1 in ωB97M-V, 19.8 in PBE0-D3(BJ) and 86.0 in r²SCAN-D4. As free-energy barriers, in ωB97M-V, 8 differences between them of over 0.2 eV (0.68 on average) were 29% off, and 100% had the right sign. So ωB97M-V missed our pass mark (tenfold, with differences under 50% off and 85% right in sign). No transition metal's rate was checked, nor the slowing at low pressure.", "searched": {"starts_of_the_molecule": 42, "channels_ranked_by_the_learned_potential": 2, "saddles_sought": 0, "saddles_that_it_found": 0}, "doubts": ["Some of these results are doubtful; see the notes after them."], "channels": [{"reaction": "NbF3 → NbF2 + F", "how": "a ligand leaves the metal", "products_less_the_molecule": {"enthalpy_at_298_K_kJ_per_mol": {"ωB97M-V": 554.7, "PBE0-D3(BJ)": 541.0, "r²SCAN-D4": 556.9, "ωB97M(2)": 547.6, "CCSD(T)": 544.5}, "agreement": "They agree on its sign, and span 16 kJ/mol, or 3% of ωB97M-V's.", "the_same_in_plane_waves": {"rev-vdW-DF2": 586.4, "r²SCAN+rVV10": 560.8, "optB88-vdW": 580.4, "RPBE": 551.2}, "spin–orbit_shift_within_those_kJ_per_mol (self-consistent two-component PBE0's)": -1.5, "PBE0-D3(BJ)_entropy_at_298_K_and_1_bar_J_per_mol_K": 119}, "ceiling_on_the_forward_rate_at_300_°C": {"log10_per_s_in_100_Pa_of_N2": {"ωB97M-V": -36.3, "PBE0-D3(BJ)": -35.1, "r²SCAN-D4": -36.5, "ωB97M(2)": -35.6, "CCSD(T)": -35.4}, "in_ωB97M-V": {"at_high_pressure": {"log10_per_s": -34.3, "Arrhenius_energy_kJ_per_mol": 554, "log10_of_the_prefactor_per_s": 16.1}, "log10_of_the_share_of_10_Pa_of_this_reactant_that_this_step_alone_would_split_at_equilibrium": -20.1}}}], "these_channels_together": {"conditions": "10 Pa of the vapour in 100 Pa of N2. In ωB97M-V at 300 °C the fastest is NbF3 → NbF2 + F, which has only a ceiling. It's for single molecules, with no oligomer counted.", "fastest_of_them_at_300_°C": "the same in every method", "log10_of_the_ceiling_on_the_forward_rate_per_s": {"100 °C": {"ωB97M-V": -62.7, "PBE0-D3(BJ)": -60.9, "r²SCAN-D4": -63.0, "ωB97M(2)": -61.7, "CCSD(T)": -61.3}, "200 °C": {"ωB97M-V": -46.7, "PBE0-D3(BJ)": -45.2, "r²SCAN-D4": -46.9, "ωB97M(2)": -45.9, "CCSD(T)": -45.6}, "300 °C": {"ωB97M-V": -36.3, "PBE0-D3(BJ)": -35.1, "r²SCAN-D4": -36.5, "ωB97M(2)": -35.6, "CCSD(T)": -35.4}, "400 °C": {"ωB97M-V": -29.0, "PBE0-D3(BJ)": -28.0, "r²SCAN-D4": -29.2, "ωB97M(2)": -28.5, "CCSD(T)": -28.3}}, "spread_across_methods_in_powers_of_ten": {"100 °C": 2.2, "200 °C": 1.7, "300 °C": 1.4, "400 °C": 1.2}, "°C_at_which_the_ceiling_on_the_forward_rate_reaches_0.01_per_s": {"ωB97M-V": "over 800", "PBE0-D3(BJ)": "over 800", "r²SCAN-D4": "over 800", "ωB97M(2)": "over 800", "CCSD(T)": "over 800"}, "°C_at_which_NbF3 → NbF2 + F_alone_would_split_1%_of_10_Pa_of_its_reactant_at_equilibrium": {"ωB97M-V": "over 800", "PBE0-D3(BJ)": "over 800", "r²SCAN-D4": "over 800", "ωB97M(2)": "over 800", "CCSD(T)": "over 800"}}, "species": [{"species": "NbF3", "spin_in_ωB97M-V": "triplet", "spins_relaxed_in_DFT": ["singlet", "triplet"], "other_low_spins'_electronic_energies_over_it_kJ_per_mol": {"broken-symmetry singlet": {"ωB97M-V": 6.4, "PBE0-D3(BJ)": 15.4, "r²SCAN-D4": 9.3, "ωB97M(2)": 10.4}}, "in_PBE0-D3(BJ)": {"ligands": [{"ligand": "F", "count": 2, "distances_Å": {"Nb–F": [1.878]}, "summed_bond_order": 0.82, "intrinsic_charge_e": -0.51}, {"ligand": "F", "count": 1, "distances_Å": {"Nb–F": [1.853]}, "summed_bond_order": 0.86, "intrinsic_charge_e": -0.48}], "centre's_charge_e": {"intrinsic": 1.49, "Bader": 2.05}, "dipole_moment_D": 1.1, "highest_filled_level_eV": -6.22, "orbital_gap_eV": 3.48, "zero_point_energy_kJ_per_mol": 13.9, "entropy_at_298_K_J_per_mol_K": 325, "atoms_Å": "Nb 0.000 0.000 0.000; F 1.339 0.915 -0.945; F 0.089 -1.701 0.730; F -1.451 1.191 0.042"}}, {"species": "NbF2", "spin_in_ωB97M-V": "quartet", "spins_relaxed_in_DFT": ["doublet", "quartet"], "other_low_spins'_electronic_energies_over_it_kJ_per_mol": {"broken-symmetry doublet": {"ωB97M-V": 55.0, "PBE0-D3(BJ)": 60.3, "r²SCAN-D4": 48.2, "ωB97M(2)": 64.6}}, "in_PBE0-D3(BJ)": {"ligands": [{"ligand": "F", "count": 2, "distances_Å": {"Nb–F": [1.872]}, "summed_bond_order": 0.84, "intrinsic_charge_e": -0.5}], "centre's_charge_e": {"intrinsic": 1.01, "Bader": 1.42}, "atoms_Å": "Nb 0.000 0.000 0.000; F 1.290 0.910 1.006; F -1.346 -0.355 -1.251"}}, {"species": "F", "spin_in_ωB97M-V": "doublet"}], "relaxed_again_in_plane_waves": {"method": "From the same search, relaxed in rev-vdW-DF2 with the spin held, and with vibrations by finite differences. Its entropy is harmonic, at 1 bar, with softer modes raised to 50 cm⁻¹.", "species": [{"species": "NbF3", "in_rev-vdW-DF2": {"spin": "triplet", "entropy_at_298_K_J_per_mol_K": 330, "wavenumbers_cm⁻¹_(imaginary_as_negative)": "66 112 174 587 641 694"}, "other_low_spins'_electronic_energies_over_it_kJ_per_mol": {"singlet": {"rev-vdW-DF2": 5.1, "r²SCAN+rVV10": 12.0, "optB88-vdW": 6.3, "RPBE": 12.3}}, "the_singlet_was_relaxed_as_a_closed_shell_and_its_energy_has_opposed_spins_in": ["rev-vdW-DF2", "r²SCAN+rVV10", "optB88-vdW", "RPBE"]}]}, "notes_on_the_results": {"doubts": ["In ωB97M-V the broken-symmetry singlet of NbF3 is only 6 kJ/mol higher, which is too little to be sure of its spin."]}, "run_times": ["search over shapes, conformers and spins, with the learned potential OrbMol-v2, 2 runs (3 to 4 atoms): 14 to 20 s each on 4 vCPUs (AMD EPYC, Intel Xeon).", "rev-vdW-DF2 relaxations and vibrations in plane waves, in the DFT code (4 atoms): 1,452 s on 8 vCPUs (AMD EPYC).", "single points in four functionals in plane waves, in the DFT code, 6 runs (1 to 4 atoms): 52 to 448 s each on 8 vCPUs (AMD EPYC, Intel Xeon).", "PBE0-D3(BJ) relaxations and vibrations, in the DFT code, 3 runs (1 to 4 atoms): 5 to 1,033 s each on 4 vCPUs (AMD EPYC).", "single points in four functionals, with PBE0's charges and bond orders, in the DFT code, 5 runs (1 to 4 atoms): 7 to 284 s each on 4 vCPUs (AMD EPYC).", "survey of the ways to fall apart, with the learned potential OrbMol-v2 (4 atoms): 27 s on 4 vCPUs (AMD EPYC).", "PBE0 single points without and with spin–orbit coupling, in the DFT code, 3 runs (2 to 4 atoms): 4 to 32 s each on 4 vCPUs (AMD EPYC).", "CCSD(T) in a triple-zeta basis, and MP2 in a quadruple-zeta one, in the DFT code (4 atoms): 78 s on 8 vCPUs (AMD EPYC).", "CCSD(T) in a triple-zeta basis, and MP2 in a quadruple-zeta one, in the DFT code, 2 runs (1 to 3 atoms): 4 to 45 s each on 4 vCPUs (AMD EPYC)."]}